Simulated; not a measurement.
{"formula": "C19H15O2P", "space_group": "P-1", "property": "relaxed structure and formation energy", "method": {"name": "r²SCAN+rVV10", "program": "dft", "known_error": "On molecular and organic crystals with hydrogen in our tests, none with a Hubbard U, it put 14 formation energies 0.1 eV per atom below their measured enthalpies, and made volumes 5% too small, on average. Its competing phases and elements may have used any of our builds. Put on one zero, their energies agreed within 0.13 meV per atom in nine of ten, but about one magnetic run in fifty ended in another state."}, "notes": ["The hull is built from a list of measured and predicted phases of these elements, in the same method. Most of those were relaxed by a learned potential and then loosely by DFT, which in a few left the potential's cell as it was.", "The formation energy leaves out zero-point energy, which matters with so much hydrogen.", "The cohesive energy is relative to free atoms, and not to free molecules.", "An organic compound can lie far above the hull and still keep, since its bonds change only over high barriers.", "The groups are judged by their atoms' distances, and leave out bonds to metals.", "A label such as C1 counts that element's sites, in the structure's order.", "The formation energy is relative to graphite, H₂ molecules, black P (measured enthalpies usually start from red P or else from white P, which lies higher) and O₂ molecules.", "Our list of phases has no other structure of this formula, so none was compared.", "In a crystal of molecules, the gap in r²SCAN+rVV10 was typically 35 to 45% narrower than by G₀W₀ in our tests."], "structure": {"cell": {"a": 5.461, "b": 10.669, "c": 13.043, "alpha": 92.66, "beta": 100.91, "gamma": 102.17}, "sites": [["C", "2i", 0.0225, 0.4691, 0.1736], ["C", "2i", 0.0143, 0.73, 0.5179], ["C", "2i", 0.0398, 0.0879, 0.7736], ["C", "2i", 0.028, 1.0132, 0.1667], ["C", "2i", 0.0756, 0.8067, 0.2273], ["C", "2i", 0.1116, 0.548, 0.2695], ["C", "2i", 0.1431, 0.3711, 0.15], ["C", "2i", 0.13, 0.7901, 0.6174], ["C", "2i", 0.1454, 0.7423, 0.4354], ["C", "2i", 0.2016, 0.514, 0.9028], ["C", "2i", 0.2117, 1.0102, 0.1063], ["C", "2i", 0.2615, 0.8051, 0.1674], ["C", "2i", 0.3116, 0.5179, 0.3407], ["C", "2i", 0.3491, 0.348, 0.2206], ["C", "2i", 0.3277, 0.9061, 0.1068], ["C", "2i", 0.3794, 0.8631, 0.6355], ["C", "2i", 0.3992, 0.8126, 0.4557], ["C", "2i", 0.4301, 0.4204, 0.317], ["C", "2i", 0.5156, 0.8719, 0.5551], ["H", "2i", 0.0659, 0.9067, 0.8345], ["H", "2i", 0.0226, 0.7806, 0.6796], ["H", "2i", 0.0731, 0.314, 0.0752], ["H", "2i", 0.1825, 0.3242, 0.4966], ["H", "2i", 0.1866, 0.086, 0.7282], ["H", "2i", 0.2608, 0.0882, 0.0582], ["H", "2i", 0.3553, 0.725, 0.1679], ["H", "2i", 0.2888, 0.0725, 0.4305], ["H", "2i", 0.3805, 0.5741, 0.4159], ["H", "2i", 0.4443, 0.2735, 0.2011], ["H", "2i", 0.4696, 0.913, 0.712], ["H", "2i", 0.4554, 0.5943, 0.0238], ["H", "2i", 0.4715, 0.9029, 0.0603], ["H", "2i", 0.5047, 0.8227, 0.3927], ["H", "2i", 0.4108, 0.598, 0.6266], ["P", "2i", 0.0425, 0.3233, 0.6953], ["O", "2i", 0.2921, 0.4177, 0.8981], ["O", "2i", 0.3, 0.611, 0.9753]], "relaxed_in": "r²SCAN+rVV10", "before_relaxation": {"source": "a measured one from the Crystallography Open Database", "space_group": "P-1", "cell": {"a": 5.636, "b": 11.144, "c": 13.206, "alpha": 95.6, "beta": 100.26, "gamma": 100.29}, "sites": [["C", "2i", 0.0032, 0.4706, 0.1735], ["C", "2i", 0.0178, 0.7245, 0.5155], ["C", "2i", 0.0304, 0.0965, 0.7743], ["C", "2i", 0.041, 0.9957, 0.1688], ["C", "2i", 0.0723, 0.7997, 0.2275], ["C", "2i", 0.0987, 0.5527, 0.2667], ["C", "2i", 0.1151, 0.372, 0.15], ["C", "2i", 0.1304, 0.7745, 0.6158], ["C", "2i", 0.133, 0.7447, 0.4331], ["C", "2i", 0.2131, 0.5131, 0.9011], ["C", "2i", 0.2169, 0.9852, 0.1113], ["C", "2i", 0.2544, 0.792, 0.1705], ["C", "2i", 0.2982, 0.5266, 0.3333], ["C", "2i", 0.3168, 0.352, 0.2165], ["C", "2i", 0.3244, 0.8841, 0.112], ["C", "2i", 0.3599, 0.8468, 0.6352], ["C", "2i", 0.3701, 0.8156, 0.4548], ["C", "2i", 0.407, 0.4284, 0.3089], ["C", "2i", 0.4825, 0.866, 0.5553], ["H", "2i", 0.03, 0.9351, 0.8304], ["H", "2i", 0.0498, 0.759, 0.6702], ["H", "2i", 0.052, 0.3191, 0.0884], ["H", "2i", 0.1395, 0.324, 0.497], ["H", "2i", 0.1513, 0.0888, 0.7359], ["H", "2i", 0.2636, 0.0465, 0.0716], ["H", "2i", 0.3304, 0.7244, 0.1715], ["H", "2i", 0.3587, 0.087, 0.4311], ["H", "2i", 0.3607, 0.5769, 0.3963], ["H", "2i", 0.3921, 0.2872, 0.1992], ["H", "2i", 0.4335, 0.8831, 0.7025], ["H", "2i", 0.4453, 0.5933, 0.016], ["H", "2i", 0.4448, 0.8772, 0.0731], ["H", "2i", 0.4539, 0.8292, 0.401], ["H", "2i", 0.4591, 0.586, 0.6449], ["P", "2i", 0.0483, 0.3182, 0.697], ["O", "2i", 0.2953, 0.4188, 0.8994], ["O", "2i", 0.3162, 0.6105, 0.9693]]}}, "values": {"formation_energy_eV_per_atom": -0.089, "energy_above_hull_meV_per_atom": 211, "cohesive_energy_eV_per_atom": 5.24, "band_gap_eV": 2.56, "gap_is_direct": true, "least_direct_gap_eV": 2.56, "density_g_per_cm3": 1.4, "volume_Å3_per_atom": 9.82, "magnetic_order": "none", "covalent_groups_of_non_metals_per_formula_unit": {"C19H15O2P": 1}, "dimensions_of_bonding": 0, "is_polar": false, "nearest_neighbours_Å": {"H–O": 1.01, "C–H": 1.08, "C–O": 1.23, "C–C": 1.39, "C–P": 1.83}, "neighbours": {"C1": "3 C (1 at 1.40, 1 at 1.42 and 1 at 1.47 Å)", "C2, C3, C4, C7, C8, C11, C12, C13, C14, C15, C16, C17, C18 and C19": "1 H at 1.08 to 1.09 Å and 2 C at 1.39 to 1.40 Å (C–C–C 119 to 122°)", "C5, C6 and C9": "2 C at 1.39 to 1.42 Å (117 to 119° apart) and 1 P at 1.83 to 1.84 Å", "C10": "2 O at 1.23 and 1.32 Å (123° apart) and 1 C at 1.47 Å", "H1, H2, H3, H4, H5, H6, H7, H8, H9, H10, H11, H13, H14 and H15": "1 C at 1.08 to 1.09 Å", "H12": "1 O at 1.01 Å, facing 1 O at 1.58 Å (O–H···O 175°)", "P": "3 C (1 at 1.83 and 2 at 1.84 Å)", "O1": "1 C at 1.23 Å", "O2": "1 H at 1.01 Å and 1 C at 1.32 Å"}, "lowest_mixture_of_other_formulas": [{"formula": "C", "share_of_atoms": 0.405}, {"formula": "CH4", "space_group": "I-43m", "share_of_atoms": 0.315, "formation_energy_eV_per_atom": -0.258, "structure_is_from": "the Materials Project"}, {"formula": "C4H12P2O3", "space_group": "C2/c", "share_of_atoms": 0.189, "formation_energy_eV_per_atom": -0.635, "structure_is_from": "OQMD"}, {"formula": "CH5PO3", "space_group": "P2_1/c", "share_of_atoms": 0.09, "formation_energy_eV_per_atom": -1.091, "structure_is_from": "the Materials Project"}], "energy_above_that_mixture_meV_per_atom": 211}, "measured": ["Measured at an unlisted temperature: a = 5.636 Å, b = 11.144 Å, c = 13.206 Å, α = 95.60°, β = 100.26° and γ = 100.29° (Inorganic Chemistry, 2001; COD 4320594). The relaxed volume is 8.7% smaller. In the measured cell, the relaxed fractional coordinates put every atom but H within 0.30 Å of its measured place, and every H within 0.52 Å. A measured place of H is often rough, above all where it was found with X-rays, which hardly see H and put it too near the atom that it is bonded to."], "notes_on_the_results": {"notes": ["DFT reaches this structure both by itself and after a learned potential has taken the relaxation's first steps. No distortion of lower symmetry was looked for, except any that an order of spins or orbitals brings, so the crystal may be unstable against one.", "Its volume ends 9% smaller than in the measured structure from which it began. The calculation leaves out thermal and zero-point expansion.", "The strongest bonds, judged by their lengths, form separate C₁₉H₁₅PO₂ groups, and the shortest contact between those is H–O at 1.58 Å. Between atoms other than H it is O–O at 2.59 Å.", "No moments survive from a start with parallel spins.", "The band gap is direct, at the zone-boundary point k = (−0.5, 0.5, 0.5). The conduction bands are as low at the zone-boundary point k = (0.5, −0.5, 0), to within 0.01 eV. Here k is in the reciprocal axes of the conventional cell."]}, "run_times": {"relaxation_and_ground_state": ["The learned potential PET-MAD, first guess at the structure, which DFT may not use (74 atoms): 56 s on 4 vCPUs (AMD EPYC).", "r²SCAN+rVV10 single point, 2 runs (74 atoms, spin-polarised): 26 s (12 k-points) and 38 s (16 k-points) on 16 vCPUs (Intel Xeon).", "r²SCAN+rVV10 relaxation, 5 runs (74 atoms): from 11 s (18 k-points, 3 steps) to 56 s (12 k-points, 12 steps) on 16 vCPUs, summing to 2.7 min.", "r²SCAN+rVV10 single point with band energies, 2 runs (74 atoms, 18 k-points): 46 s (bands at 56 k-points) and 60 s (bands at 80 k-points) on 16 vCPUs (Intel Xeon).", "Together these used 93 vCPU-minutes."]}}